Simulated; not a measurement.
{"formula": "SrCo2SbN", "space_group": "Cmcm", "property": "relaxed structure and formation energy", "method": {"name": "r²SCAN", "program": "dft", "known_error": "On magnetic metals in our tests, it missed measured formation enthalpies by 0.08 eV per atom and volumes by 2% on average. Its competing phases and elements may have used one too. Put on one zero, their energies agreed within 0.13 meV per atom in nine of ten, but about one magnetic run in fifty ended in another state."}, "notes": ["A learned potential took the relaxation's first steps, and DFT finished it. No distortion of lower symmetry was looked for, except any that an order of spins or orbitals brings, so the crystal may be unstable against one.", "The values with spin–orbit coupling rest on a further run, with no atom moved and the spins started along c. All the others leave it out.", "The hull is built from a list of measured and predicted phases of these elements, in the same method. Most of those were relaxed by a learned potential and then loosely by DFT, which in a few left the potential's cell as it was.", "In our tests the cohesive energies of 22 transition metals missed by 0.4 eV per atom on average, and a compound carries its elements' errors in proportion.", "The states at the Fermi level are averaged over about 0.1 eV.", "Our list of phases has no other structure of this formula, so none was compared.", "r²SCAN can give a metal moments that are too large, or that the real one lacks, and can choose the wrong order.", "r²SCAN puts the magnetic metals Cr, Fe and Co too low in energy beside many of their compounds, so this crystal's energy above the hull may be too high."], "caution": "Some of these results are doubtful; see the notes after them.", "structure": {"cell": {"a": 4.136, "b": 11.757, "c": 6.935}, "sites": [["Sr", "4c", 0, 0.4482, 0.25], ["Co", "8f", 0, 0.1424, 0.0653], ["Sb", "4c", 0, 0.7277, 0.25], ["N", "4a", 0, 0, 0]], "relaxed_in": "r²SCAN", "before_relaxation": {"source": "a calculated one from the Alexandria database", "space_group": "Cmcm", "cell": {"a": 4.11, "b": 11.604, "c": 6.945}, "sites": [["Sr", "4c", 0, 0.4481, 0.25], ["Co", "8f", 0, 0.1439, 0.0605], ["Sb", "4c", 0, 0.7271, 0.25], ["N", "4a", 0, 0, 0]]}}, "values": {"formation_energy_eV_per_atom": -0.406, "energy_above_hull_meV_per_atom": 66, "cohesive_energy_eV_per_atom": 4.12, "band_gap_eV": 0.0, "states_at_fermi_level_per_eV_per_atom": 0.27, "unenhanced_sommerfeld_coefficient_mJ_per_K2_per_mol_of_atoms": 0.63, "density_g_per_cm3": 6.72, "volume_Å3_per_atom": 16.86, "magnetic_order": "antiferromagnetic", "kind_of_order_is_decided_in_this_method": true, "net_moment_μB_per_formula_unit": 0.0, "formation_energy_with_spin_orbit_eV_per_atom": -0.405, "band_gap_with_spin_orbit_eV": 0.0, "states_at_fermi_level_with_spin_orbit_per_eV_per_atom": 0.27, "dimensions_of_bonding": 3, "is_polar": false, "nearest_neighbours_Å": {"Co–N": 1.73, "Co–Sb": 2.63, "Sr–N": 2.77}, "neighbours": {"Sr": "4 N at 2.77 Å, 8 Co (4 at 3.19 and 4 at 3.34 Å) and 3 Sb (1 at 3.29 and 2 at 3.32 Å)", "Co": "1 N at 1.73 Å, 1 Co at 2.56 Å, 3 Sb (2 at 2.63 and 1 at 2.67 Å) and 4 Sr (2 at 3.19 and 2 at 3.34 Å)", "Sb": "6 Co (4 at 2.63 and 2 at 2.67 Å) and 3 Sr (1 at 3.29 and 2 at 3.32 Å)", "N": "2 Co at 1.73 Å (180° apart) and 4 Sr at 2.77 Å [NCo₂Sr₄ octahedron, uneven bonds, angles 83 to 97°]"}, "shortest_distances_of_other_pairs_Å": {"Sr–Sr": 3.68}, "lowest_mixture_of_other_formulas": [{"formula": "SrSb", "space_group": "P-62m", "share_of_atoms": 0.4, "formation_energy_eV_per_atom": -1.17, "structure_is_by_analogy": true}, {"formula": "Co", "share_of_atoms": 0.4}, {"formula": "N2", "space_group": "Pa-3", "share_of_atoms": 0.2, "formation_energy_eV_per_atom": -0.016, "structure_is_from": "the Materials Project"}], "energy_above_that_mixture_meV_per_atom": 66}, "notes_on_the_results": {"notes": ["Through its 4 N, Sr shares edges with 4 Sr, and corners with 4 Sr (Sr–N–Sr 180°). That count leaves out Co and Sb.", "The formation energy is relative to fcc Sr (ferromagnetic in r²SCAN, unlike the real metal; the moments lower that metal by about 8 meV per Sr atom), ferromagnetic fcc Co (lower in r²SCAN than its usual form), rhombohedral Sb and N₂ molecules.", "In its magnetic order, a distortion strains the crystal by up to 0.4% and shifts atoms by up to 0.03 Å, which is averaged out in the structure that is given.", "It has no gap, as the valence and conduction bands overlap, by at least 0.34 eV.", "With spin–orbit coupling it has no gap, as the valence and conduction bands overlap by at least 0.31 eV. Without it there is none, as they overlap by at least 0.34 eV. The two overlaps come from different k-points, so a change in them needn't all be the coupling's."]}, "run_times": {"relaxation_and_ground_state": ["The learned potential PET-OMat, first guess at the structure, which DFT may not use (10 atoms): 9 s on 4 vCPUs (AMD EPYC).", "r²SCAN single point, 12 runs (10 atoms): from 12 s (72 k-points, spin-polarised) to 53 s (300 k-points, spin-polarised, light settings) on 4 vCPUs (AMD EPYC), summing to 6.4 min.", "r²SCAN single point, 19 runs: from 14 s (20 atoms, 150 k-points, spin-polarised, light settings) to 52 s (20 atoms, 336 k-points, spin-polarised) on 16 vCPUs (AMD EPYC), summing to 7.0 min.", "r²SCAN relaxation, 6 runs: from 14 s (10 atoms, 240 k-points, 5 steps) to 55 s (20 atoms, 120 k-points, spin-polarised, 9 steps) on 16 vCPUs (AMD EPYC), summing to 3.6 min.", "r²SCAN single point (10 atoms, 300 k-points, spin-polarised, light settings): 64 s on 16 vCPUs (AMD EPYC).", "r²SCAN single point with band energies, 3 runs (20 atoms, 336 k-points, spin-polarised): from 42 s (bands at 20 k-points) to 1.8 min (bands at 213 k-points) on 16 vCPUs (AMD EPYC), summing to 3.2 min.", "r²SCAN single point with density of states (20 atoms, 60 k-points, 480-point k-mesh for the density of states, spin-polarised): 38 s on 16 vCPUs (AMD EPYC).", "r²SCAN+SOC single point with density of states (20 atoms, 60 k-points, 480-point k-mesh for the density of states): 20 min on 16 vCPUs (AMD EPYC).", "r²SCAN+SOC single point with band energies (20 atoms, 60 k-points, bands at 15 k-points): 7.2 min on 16 vCPUs (AMD EPYC).", "Together these used 12 vCPU-hours."]}}